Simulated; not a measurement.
{"material": "amorphous SiO₂/largely crystalline HfO₂ with an oxide layer of 75% Li and 25% Pr", "family": "dipole layers between amorphous silica and largely crystalline hafnia", "design": {"dopant": "Pr", "codopant": "Li", "share": 75}, "added_cations_1e14_per_cm2": {"Li": 5.44, "Pr": 1.81}, "method": "Learned potentials made this structure. NEP89 quenched the two films, and PET-MAD relaxed them, and then, with every mass set to 25 u, melted the middle of the stack at 5000 K, held it at 3200 K for 4.5 ps, cooled it to 1400 K in 9 ps and then to 100 K, and relaxed it. r²SCAN in our DFT code at 500 eV (PAW, Γ point, dipole correction) then relaxed it for up to 12 steps, towards 0.12 eV/Å. Atoms tagged 0 stayed where the potentials put them, and those tagged 2 moved as one body. The undoped stacks' and crystalline oxides' values were calculated beforehand in our DFT code, with the same PAW files. A threshold shift is the vacuum step of a blank, which is the same stack with a layer of HfO₂, less this stack's. The learned potential is poor for open 4f shells, so it melted La in place of Pr, and only the DFT relaxation tells the two apart. There Pr is trivalent, with its 4f electrons held in the core, so their levels are left out of the gap.", "check_against_measurements": "This method missed its check: for six elements, differences between mean shifts were 0.32 V off, where 0.25 was allowed and predicting no change gives 0.44. That supports a large change's direction, and not its size. The other quantities are unchecked. No measured shift was compared for Li. No measured shift was compared for Pr.", "limits": "There is no silicon channel, gate metal or fixed charge, and the layer was put at the interface by hand. The potentials have no explicit long-range electrostatics. PET-MAD's energies favour large dipoles more than r²SCAN's do, so it probably exaggerates differences between layers. The slab's free faces can set its gap. The melt's height is fixed by an assumed volume for each oxide, which the added thickness mostly repeats.", "note": "This is one small glass. Its step scatters from glass to glass by 0.6 to 1.2 V, depending on the layer, so only the mean of many is a prediction. A state's shares are as our DFT code divides it among the atoms, and another division would give other shares.", "caution": "Some of these results are doubtful; see the notes after them.", "zero_of_the_shifts": "The blank only adds HfO₂ to HfO₂, which should shift nothing, yet its vacuum step lies 0.26 ± 0.05 V from that of the stack with no layer, for an unknown cause. So the zero of these shifts is unsure by about that much, and those from the blank were mostly more negative than the measured ones.", "threshold_shift_of_all_cells_V": {"mean": -0.906, "standard_error": 0.068, "cells": 128, "mean_from_the_stack_with_no_layer": -0.641}, "r2SCAN": {"vacuum_step_hafnia_less_silica_eV": -0.345, "slab_gap_eV": 4.485, "highest_filled_state_shares": {"O": 0.95, "Si": 0.0, "Hf": 0.05, "Pr": 0.0, "Li": 0.0}, "lowest_empty_state_shares": {"O": 0.52, "Si": 0.05, "Hf": 0.23, "Pr": 0.16, "Li": 0.03}, "threshold_shift_V": -0.429, "largest_force_left_eV_per_angstrom": 0.113, "dopants": {"Li": {"effective_coordination_number": 3.63, "oxygen_bond_angstrom": 1.965, "share_of_its_oxygens_on_Si": 0.4, "share_of_its_oxygens_on_Hf": 0.85}, "Pr": {"effective_coordination_number": 5.3, "oxygen_bond_angstrom": 2.434, "share_of_its_oxygens_on_Si": 0.58, "share_of_its_oxygens_on_Hf": 0.75}}, "Si_O_Si_bridges": 42, "oxygens_on_one_Si": 12, "O_O_bonds": 0}, "structure_from_the_learned_potentials": {"cell_angstrom": [10.5, 10.5, 28.0], "elements": "O O O O O O Si O O O O Si O Si O O O O O O Si Si O O O Si O O Si Si O O Si O O O Si Si O O O Si O Si O Si O O O O O Si Si Si O O Si Si O Si O Si O Si O O O Si O O O Si O O O Hf O O O Hf Hf Hf O O O Hf Hf O O O O O O O O O O O Hf O O Hf O Hf O Hf O O Hf Hf O O Hf O O Hf Hf Hf O O O O O Hf Hf Hf O O O O O O Hf O O O Hf Hf O O Hf Hf O O O Pr Li Li O Li Li Li Li O Pr O O O", "tags": "10001101011011010100010001101011110100110100101110011000110110110010001012112222121121221212222111111221211221212112211222212111121221121112221211111111111111", "positions_angstrom": [[10.282, 4.807, 12.926], [0.661, 9.747, 8.229], [6.392, 0.08, 5.964], [7.056, 6.276, 7.854], [9.236, 1.491, 11.857], [6.529, 4.419, 9.661], [3.548, 4.322, 8.476], [1.189, 1.449, 12.974], [1.014, 5.761, 5.606], [2.331, 8.821, 10.456], [3.804, 9.239, 12.729], [2.032, 4.522, 5.905], [3.911, 6.936, 11.603], [6.574, 9.391, 10.011], [0.21, 8.219, 6.111], [8.586, 2.117, 9.502], [8.786, 9.761, 6.954], [3.482, 5.374, 9.672], [6.623, 9.384, 8.379], [3.448, 2.837, 9.123], [7.683, 5.137, 8.785], [3.736, 8.534, 11.259], [4.848, 4.446, 7.507], [6.923, 8.059, 6.029], [3.56, 4.6, 5.253], [10.186, 6.474, 9.598], [4.833, 4.392, 11.693], [0.083, 6.417, 8.018], [1.655, 10.034, 9.533], [8.781, 2.547, 7.979], [7.538, 8.361, 10.864], [2.377, 4.74, 12.163], [4.457, 8.697, 14.152], [4.325, 9.854, 15.273], [0.452, 0.403, 5.851], [0.635, 3.121, 11.019], [10.4, 6.648, 6.408], [6.131, 1.59, 6.532], [0.755, 5.635, 10.452], [3.964, 4.789, 15.518], [1.228, 3.154, 5.456], [0.763, 4.593, 11.688], [7.602, 1.926, 7.091], [0.953, 1.858, 6.417], [9.524, 9.445, 12.578], [5.069, 4.354, 5.9], [8.74, 5.798, 9.793], [5.056, 8.989, 10.425], [6.9, 2.67, 11.567], [2.431, 1.623, 7.027], [10.278, 2.245, 7.471], [0.358, 1.629, 11.607], [7.945, 1.624, 10.897], [3.51, 1.493, 8.219], [5.62, 2.829, 5.58], [5.017, 1.381, 7.685], [9.029, 8.23, 11.667], [6.392, 4.173, 11.267], [8.871, 6.285, 5.921], [3.617, 5.379, 11.275], [0.825, 0.533, 10.486], [7.275, 6.494, 6.263], [7.297, 5.26, 11.996], [3.126, 4.564, 16.863], [2.263, 4.556, 7.517], [8.531, 4.134, 7.847], [7.043, 0.325, 10.585], [10.399, 9.663, 6.784], [6.222, 5.468, 5.508], [3.064, 0.186, 9.028], [8.655, 7.17, 12.864], [7.186, 9.444, 6.843], [7.485, 0.724, 15.282], [4.027, 10.247, 22.734], [5.768, 6.664, 16.971], [7.59, 5.455, 17.442], [9.263, 2.6, 20.733], [7.523, 7.807, 22.689], [7.529, 10.249, 22.737], [5.774, 3.848, 22.317], [5.789, 2.888, 18.576], [7.526, 1.189, 21.212], [8.883, 9.438, 17.267], [7.405, 1.474, 19.026], [4.024, 2.554, 22.684], [0.238, 10.489, 17.111], [4.029, 6.434, 21.211], [9.276, 0.07, 20.923], [2.171, 3.278, 16.488], [4.023, 4.997, 22.742], [7.908, 6.286, 15.401], [2.269, 2.594, 20.732], [0.529, 4.994, 22.747], [9.271, 7.848, 20.731], [5.778, 0.071, 20.92], [5.675, 1.585, 16.951], [0.807, 3.728, 18.781], [7.486, 4.013, 18.966], [4.228, 0.024, 17.147], [7.422, 6.812, 18.961], [6.105, 9.563, 17.715], [5.778, 9.099, 22.309], [5.772, 2.597, 20.729], [2.194, 2.258, 18.448], [7.524, 4.998, 22.746], [6.464, 2.71, 15.114], [0.517, 1.196, 19.012], [0.519, 2.552, 22.687], [9.273, 3.848, 22.321], [5.589, 7.809, 18.617], [5.778, 5.318, 20.927], [3.783, 7.309, 14.632], [7.526, 6.437, 21.217], [4.038, 6.589, 19.176], [0.914, 8.803, 17.82], [2.28, 9.096, 22.309], [0.53, 6.431, 21.214], [7.557, 0.417, 17.291], [9.35, 4.627, 17.316], [2.285, 7.843, 20.725], [7.518, 2.555, 22.689], [4.033, 7.804, 22.682], [9.277, 5.322, 20.934], [2.218, 7.551, 18.575], [4.026, 1.185, 21.209], [8.345, 5.096, 13.743], [0.591, 6.538, 19.18], [3.756, 8.908, 18.191], [2.277, 0.725, 17.032], [0.534, 7.802, 22.681], [3.841, 3.906, 18.233], [2.277, 5.316, 20.924], [9.277, 9.1, 22.314], [10.38, 10.282, 15.187], [9.316, 1.667, 17.114], [0.527, 10.243, 22.74], [9.4, 3.042, 18.624], [5.427, 6.207, 15.091], [4.062, 1.387, 18.997], [2.274, 0.068, 20.921], [0.525, 1.184, 21.214], [2.275, 3.847, 22.317], [6.253, 4.639, 14.178], [5.778, 7.846, 20.725], [6.021, 8.087, 13.974], [2.836, 2.863, 14.121], [9.239, 1.643, 14.989], [0.556, 10.227, 13.482], [4.807, 2.179, 14.207], [2.204, 4.9, 19.19], [9.645, 8.03, 18.848], [6.741, 7.136, 12.195], [0.46, 5.312, 17.737], [8.342, 3.236, 14.468], [8.457, 8.892, 14.711], [6.35, 3.953, 16.776], [2.286, 5.867, 17.327], [10.043, 7.889, 10.412]]}, "structure_after_r2SCAN": {"cell_angstrom": [10.5, 10.5, 28.0], "elements": "O O O O O O Si O O O O Si O Si O O O O O O Si Si O O O Si O O Si Si O O Si O O O Si Si O O O Si O Si O Si O O O O O Si Si Si O O Si Si O Si O Si O Si O O O Si O O O Si O O O Hf O O O Hf Hf Hf O O O Hf Hf O O O O O O O O O O O Hf O O Hf O Hf O Hf O O Hf Hf O O Hf O O Hf Hf Hf O O O O O Hf Hf Hf O O O O O O Hf O O O Hf Hf O O Hf Hf O O O Pr Li Li O Li Li Li Li O Pr O O O", "tags": "10001101011011010100010001101011110100110100101110011000110110110010001012112222121121221212222111111221211221212112211222212111121221121112221211111111111111", "positions_angstrom": [[10.292, 4.746, 12.871], [0.661, 9.747, 8.229], [6.392, 0.08, 5.964], [7.056, 6.276, 7.854], [9.222, 1.495, 11.828], [6.522, 4.397, 9.627], [3.548, 4.322, 8.476], [1.178, 1.461, 12.906], [1.014, 5.761, 5.606], [2.328, 8.791, 10.408], [3.798, 9.222, 12.661], [2.032, 4.522, 5.905], [3.863, 6.908, 11.59], [6.566, 9.373, 10.004], [0.21, 8.219, 6.111], [8.561, 2.079, 9.483], [8.786, 9.761, 6.954], [3.478, 5.392, 9.647], [6.623, 9.384, 8.379], [3.448, 2.837, 9.123], [7.683, 5.137, 8.785], [3.727, 8.497, 11.211], [4.848, 4.446, 7.507], [6.923, 8.059, 6.029], [3.56, 4.6, 5.253], [10.19, 6.463, 9.586], [4.819, 4.373, 11.644], [0.083, 6.417, 8.018], [1.657, 10.02, 9.52], [8.781, 2.547, 7.979], [7.556, 8.341, 10.803], [2.374, 4.667, 12.112], [4.482, 8.629, 14.048], [4.356, 9.766, 15.174], [0.452, 0.403, 5.851], [0.609, 3.102, 10.916], [10.4, 6.648, 6.408], [6.131, 1.59, 6.532], [0.77, 5.637, 10.435], [3.968, 4.705, 15.326], [1.228, 3.154, 5.456], [0.759, 4.551, 11.629], [7.602, 1.926, 7.091], [0.953, 1.858, 6.417], [9.521, 9.458, 12.477], [5.069, 4.354, 5.9], [8.747, 5.786, 9.791], [5.054, 8.924, 10.377], [6.881, 2.66, 11.542], [2.431, 1.623, 7.027], [10.278, 2.245, 7.471], [0.336, 1.626, 11.552], [7.919, 1.603, 10.883], [3.51, 1.493, 8.219], [5.62, 2.829, 5.58], [5.017, 1.381, 7.685], [9.051, 8.219, 11.594], [6.382, 4.164, 11.237], [8.871, 6.285, 5.921], [3.604, 5.358, 11.249], [0.808, 0.508, 10.461], [7.275, 6.494, 6.263], [7.301, 5.263, 11.921], [3.12, 4.484, 16.669], [2.263, 4.556, 7.517], [8.531, 4.134, 7.847], [7.001, 0.306, 10.604], [10.399, 9.663, 6.784], [6.222, 5.468, 5.508], [3.064, 0.186, 9.028], [8.717, 7.134, 12.768], [7.186, 9.444, 6.843], [7.491, 0.591, 15.095], [4.014, 10.161, 22.541], [5.744, 6.557, 16.816], [7.571, 5.356, 17.293], [9.25, 2.514, 20.54], [7.51, 7.721, 22.496], [7.516, 10.164, 22.544], [5.761, 3.762, 22.124], [5.792, 2.796, 18.394], [7.513, 1.103, 21.019], [8.871, 9.33, 17.066], [7.403, 1.391, 18.842], [4.012, 2.468, 22.491], [0.246, 10.404, 16.951], [4.016, 6.348, 21.018], [9.263, -0.016, 20.73], [2.168, 3.2, 16.271], [4.011, 4.911, 22.549], [7.889, 6.228, 15.271], [2.256, 2.508, 20.539], [0.516, 4.908, 22.554], [9.258, 7.762, 20.538], [5.765, -0.015, 20.727], [5.698, 1.486, 16.768], [0.798, 3.642, 18.567], [7.476, 3.932, 18.807], [4.231, -0.059, 17.031], [7.418, 6.734, 18.785], [6.102, 9.483, 17.597], [5.766, 9.013, 22.116], [5.759, 2.511, 20.536], [2.186, 2.18, 18.264], [7.511, 4.913, 22.553], [6.46, 2.597, 14.948], [0.505, 1.12, 18.825], [0.506, 2.466, 22.494], [9.26, 3.763, 22.128], [5.57, 7.716, 18.446], [5.765, 5.232, 20.734], [3.809, 7.233, 14.502], [7.513, 6.351, 21.024], [4.018, 6.488, 18.985], [0.905, 8.71, 17.633], [2.267, 9.01, 22.117], [0.517, 6.345, 21.021], [7.554, 0.32, 17.118], [9.328, 4.529, 17.124], [2.272, 7.757, 20.532], [7.506, 2.47, 22.497], [4.02, 7.719, 22.489], [9.264, 5.236, 20.742], [2.206, 7.456, 18.381], [4.013, 1.099, 21.016], [8.353, 5.019, 13.664], [0.583, 6.436, 18.979], [3.745, 8.82, 18.044], [2.277, 0.643, 16.877], [0.522, 7.716, 22.488], [3.823, 3.816, 18.032], [2.265, 5.23, 20.731], [9.264, 9.014, 22.122], [10.419, 10.22, 15.036], [9.297, 1.57, 16.938], [0.514, 10.157, 22.547], [9.387, 2.95, 18.438], [5.445, 6.122, 14.936], [4.064, 1.309, 18.809], [2.261, -0.018, 20.728], [0.512, 1.098, 21.021], [2.262, 3.762, 22.124], [6.268, 4.543, 14.039], [5.766, 7.76, 20.532], [6.043, 8.035, 13.839], [2.833, 2.838, 13.979], [9.257, 1.553, 14.833], [0.597, 10.18, 13.359], [4.837, 2.083, 14.018], [2.174, 4.828, 18.999], [9.625, 7.906, 18.639], [6.801, 7.122, 12.145], [0.443, 5.223, 17.515], [8.354, 3.152, 14.339], [8.478, 8.843, 14.592], [6.329, 3.859, 16.614], [2.272, 5.784, 17.113], [10.06, 7.904, 10.332]]}, "notes_on_the_results": {"known_limit": "Where our DFT code holds a lanthanide's 4f shell in the core, it uses pslibrary's PAW files with an added f projector. That projector was set by agreement with VASP, so a repeat in VASP isn't wholly independent. "}, "run_times": ["melt and quench of 2 cells with the learned potential PET-MAD, 64 runs (158 atoms): 2,025 to 6,160 s each on 4 vCPUs (AMD EPYC, Intel Xeon).", "r²SCAN relaxation in our DFT code, 128 runs (158 atoms): 114 to 981 s each on 16 vCPUs (AMD EPYC, Intel Xeon).", "HSE06 single point in our DFT code, 4 runs (158 atoms): 711 to 928 s each on 16 vCPUs (Intel Xeon)."]}